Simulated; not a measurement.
{"formula": "Pu2Ti2O5S2", "space_group": "I4/mmm", "property": "relaxed structure and formation energy", "method": {"name": "r²SCAN", "program": "dft", "known_error": "On compounds of Pa to Cm in our tests, with or without rVV10, it missed over 50 measured formation enthalpies by 0.07 to 0.08 eV per atom and 147 volumes by 2.2% on average."}, "notes": ["A learned potential took the relaxation's first steps, and DFT finished it. No distortion of lower symmetry was looked for, except any that an order of spins or orbitals brings, so the crystal may be unstable against one.", "The values with spin–orbit coupling rest on a further run, with no atom moved and the spins started along c. All the others leave it out. With Pa to Cm we haven't tested the coupling's effect on the formation energy against measurement, and it can differ much between functionals and between programs.", "The hull is built from a list of measured and predicted phases of these elements, in the same method. Most of those were relaxed by a learned potential and then loosely by DFT, which in a few left the potential's cell as it was.", "In our tests the cohesive energies of 22 transition metals missed by 0.4 eV per atom on average, and a compound carries its elements' errors in proportion.", "In our tests the cohesive energies of Th to Cm missed by up to 1 eV per atom.", "The density takes Pu's mass number as 244.", "A label such as O1 counts that element's sites, in the structure's order.", "Our list of phases has no other structure of this formula, so none was compared.", "A partly filled 5f shell has several states in r²SCAN, and a calculation can end in one that is up to 0.1 eV per atom above the lowest, with another gap and another ranking of the magnetic orders.", "The moments on plutonium are the spins alone, without the orbital moment, which opposes the spin and is usually as large or larger. The real moments on plutonium, and their order, may be quite different, or they may vanish. With five 5f electrons plutonium's real moment is about 1 μB at most, and with six it is zero, so a larger spin here doesn't mean a larger real moment.", "Plutonium has no stable isotope, so this crystal is radioactive.", "Without a U, r²SCAN can turn an insulating oxide or halide with moments into a metal.", "r²SCAN can give a metal moments that are too large, or that the real one lacks, and can choose the wrong order."], "caution": "Some of these results are doubtful; see the notes after them.", "values": {"formation_energy_eV_per_atom": -3.064, "energy_above_hull_meV_per_atom": 0, "cohesive_energy_eV_per_atom": 6.33, "band_gap_eV": 0.0, "states_at_fermi_level_per_eV_per_atom": 0.07, "unenhanced_sommerfeld_coefficient_mJ_per_K2_per_mol_of_atoms": 0.17, "density_g_per_cm3": 7.18, "volume_Å3_per_atom": 15.32, "magnetic_order": "ferromagnetic", "kind_of_order_is_decided_in_this_method": false, "net_moment_μB_per_formula_unit": 10.0, "formation_energy_with_spin_orbit_eV_per_atom": -3.047, "band_gap_with_spin_orbit_eV": 0.0, "states_at_fermi_level_with_spin_orbit_per_eV_per_atom": null, "dimensions_of_bonding": 3, "is_polar": false, "nearest_neighbours_Å": {"Ti–O": 1.8, "Pu–O": 2.46, "Pu–S": 2.86}, "neighbours": {"Pu": "4 O at 2.46 Å and 5 S (4 at 2.86 and 1 at 2.97 Å)", "Ti": "5 O (1 at 1.80 and 4 at 1.97 Å) and 1 S at 2.88 Å [TiO₅S octahedron, uneven bonds, angles 77 to 103°]", "O1": "2 Ti at 1.80 Å (180° apart)", "O2": "2 Ti at 1.97 Å (154° apart) and 2 Pu at 2.46 Å", "S": "5 Pu (4 at 2.86 and 1 at 2.97 Å) and 1 Ti at 2.88 Å"}, "shortest_distances_of_other_pairs_Å": {"Pu–Ti": 3.36, "Ti–Ti": 3.6, "Pu–Pu": 3.84}, "lowest_mixture_of_other_formulas": [{"formula": "TiO2", "space_group": "I4_1/amd", "share_of_atoms": 0.364, "formation_energy_eV_per_atom": -3.326, "structure_is_from": "the Materials Project"}, {"formula": "Pu2Ti2O7", "space_group": "Fd-3m", "share_of_atoms": 0.333, "formation_energy_eV_per_atom": -3.484, "structure_is_by_analogy": true}, {"formula": "Pu2S3", "space_group": "Pnma", "share_of_atoms": 0.303, "formation_energy_eV_per_atom": -2.167, "structure_is_by_analogy": true}], "energy_above_that_mixture_meV_per_atom": -37}, "structure": {"cell": {"a": 3.841, "c": 22.834}, "sites": [["Pu", "4e", 0, 0, 0.3347], ["Ti", "4e", 0, 0, 0.0787], ["O", "2a", 0, 0, 0], ["O", "8g", 0, 0.5, 0.0982], ["S", "4e", 0, 0, 0.2048]], "relaxed_in": "r²SCAN", "before_relaxation": {"source": "a calculated one from the Open Quantum Materials Database", "space_group": "I4/mmm", "cell": {"a": 3.862, "c": 22.927}, "sites": [["Pu", "4e", 0, 0, 0.3334], ["Ti", "4e", 0, 0, 0.0793], ["O", "2a", 0, 0, 0], ["O", "8g", 0, 0.5, 0.0976], ["S", "4e", 0, 0, 0.2049]]}}, "notes_on_the_results": {"notes": ["The states at the Fermi level are averaged over about 0.1 eV. Its bands overlap so little that this average may be what gives it most of them, so they and the Sommerfeld coefficient are only rough.", "Through its 4 O and 5 S, Pu shares faces with 4 Pu and 4 Ti, edges with 4 Pu, and corners with 4 Pu and 1 Ti. Through its 5 O and 1 S, Ti shares faces with 4 Pu, and corners with 1 Pu and 5 Ti (Ti–O–Ti 154 to 180°).", "The formation energy is relative to distorted δ-Pu (not its usual form, antiferromagnetic in r²SCAN, unlike the real metal), ω-Ti (lower in r²SCAN than its usual form), O₂ molecules and orthorhombic S₈.", "The TiO₂ in the mixture lies 14 meV per atom below its usual form, which is in space group P4_2/mnm (COD 9001681).", "The relaxed crystal is itself among the listed phases, one from OQMD.", "The magnetic order is undecided, since the lowest states are too close to rank with confidence.", "It has no gap, as the valence and conduction bands overlap, by at least 0.12 eV. r²SCAN puts the filled 5f levels of plutonium too high and the empty ones too low, which can close a gap, and then makes its magnetic order unreliable.", "With spin–orbit coupling it has no gap, as the valence and conduction bands, of both spins together, overlap by at least 0.04 eV. Without it there is none, as they overlap by at least 0.12 eV. The two overlaps come from different k-points, so a change in them needn't all be the coupling's.", "No value is given for the states at the Fermi level with spin–orbit coupling, since the states vary too steeply with energy there for an average to describe them."]}, "run_times": {"relaxation_and_ground_state": ["The learned potential PET-OMat, first guess at the structure, which DFT may not use (11 atoms): 8 s on 4 vCPUs (Intel Xeon).", "r²SCAN single point, 9 runs (spin-polarised): from 13 s (11 atoms, 72 k-points) to 53 s (22 atoms, 64 k-points, light settings) on 4 vCPUs (AMD EPYC), summing to 5.1 min.", "r²SCAN single point, 9 runs (spin-polarised): from 14 s (22 atoms, 64 k-points, light settings) to 1.7 min (44 atoms, 128 k-points, light settings) on 16 vCPUs, summing to 6.3 min.", "r²SCAN relaxation (11 atoms, 256 k-points, spin-polarised, 7 steps): 77 s on 16 vCPUs (AMD EPYC).", "r²SCAN single point with band energies, 5 runs (11 atoms, 784 k-points, spin-polarised): from 22 s (bands at 3 k-points) to 46 s (bands at 461 k-points) on 16 vCPUs (AMD EPYC), summing to 2.5 min.", "r²SCAN single point with density of states (11 atoms, 144 k-points, 1,152-point k-mesh for the density of states, spin-polarised): 12 s on 16 vCPUs (AMD EPYC).", "r²SCAN+SOC single point with density of states (11 atoms, 144 k-points, 1,152-point k-mesh for the density of states): 2.0 min on 16 vCPUs (AMD EPYC).", "r²SCAN+SOC single point with band energies (11 atoms, 144 k-points, bands at 14 k-points): 94 s on 16 vCPUs (AMD EPYC).", "Together these used 4.0 vCPU-hours."]}}